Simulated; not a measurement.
{"formula": "Ti3NS3", "space_group": "P2_1/m", "property": "relaxed structure and formation energy", "method": {"name": "r²SCAN", "program": "dft", "known_error": "On compounds other than oxides and halides in our tests, it missed measured formation enthalpies by 0.06 eV per atom and volumes by 1.6% on average. Its competing phases and elements may have used any of our builds. Put on one zero, their energies agreed within 0.13 meV per atom in nine of ten, but about one magnetic run in fifty ended in another state."}, "notes": ["A learned potential took the relaxation's first steps, and DFT finished it. No distortion of lower symmetry was looked for, except any that an order of spins or orbitals brings, so the crystal may be unstable against one.", "The hull is built from a list of measured and predicted phases of these elements, in the same method. Most of those were relaxed by a learned potential and then loosely by DFT, which in a few left the potential's cell as it was.", "In our tests the cohesive energies of 22 transition metals missed by 0.4 eV per atom on average, and a compound carries its elements' errors in proportion.", "The states at the Fermi level are averaged over about 0.1 eV.", "A label such as Ti1 counts that element's sites, in the structure's order.", "The formation energy is relative to ω-Ti (lower in r²SCAN than its usual form), N₂ molecules and orthorhombic S₈.", "Our list of phases has no other structure of this formula, so none was compared."], "values": {"formation_energy_eV_per_atom": -1.633, "energy_above_hull_meV_per_atom": 94, "cohesive_energy_eV_per_atom": 5.59, "band_gap_eV": 0.0, "states_at_fermi_level_per_eV_per_atom": 0.45, "unenhanced_sommerfeld_coefficient_mJ_per_K2_per_mol_of_atoms": 1.06, "density_g_per_cm3": 4.0, "volume_Å3_per_atom": 15.05, "magnetic_order": "none", "dimensions_of_bonding": 3, "is_polar": false, "nearest_neighbours_Å": {"Ti–N": 2.09, "Ti–S": 2.36}, "neighbours": {"Ti1": "3 N (1 at 2.16 and 2 at 2.19 Å), 3 S (1 at 2.49 and 2 at 2.53 Å) and 1 Ti at 2.78 Å [TiN₃S₃ octahedron, angles 81 to 98°]", "Ti2": "1 N at 2.09 Å, 5 S (2 at 2.38, 2 at 2.39 and 1 at 2.72 Å) and 2 Ti at 2.97 Å [TiNS₅ octahedron, uneven bonds, angles 83 to 97°]", "Ti3": "2 N at 2.13 Å (102° apart), 4 S (1 at 2.36, 1 at 2.37 and 2 at 2.66 Å) and 3 Ti (1 at 2.78 and 2 at 2.97 Å) [TiN₂S₄ octahedron, uneven bonds, angles 77 to 102°]", "N": "6 Ti at 2.09 to 2.19 Å", "S1": "4 Ti (2 at 2.39, 1 at 2.49 and 1 at 2.72 Å)", "S2": "5 Ti (1 at 2.37, 2 at 2.53 and 2 at 2.66 Å)", "S3": "3 Ti (1 at 2.36 and 2 at 2.38 Å)"}, "lowest_mixture_of_other_formulas": [{"formula": "Ti2S3", "space_group": "Cc", "share_of_atoms": 0.714, "formation_energy_eV_per_atom": -1.641, "structure_is_by_analogy": true}, {"formula": "TiN", "space_group": "Fm-3m", "share_of_atoms": 0.286, "formation_energy_eV_per_atom": -1.943, "structure_is_from": "the Materials Project"}], "energy_above_that_mixture_meV_per_atom": 94}, "structure": {"cell": {"a": 6.766, "b": 3.298, "c": 9.441, "beta": 90.76}, "sites": [["Ti", "2e", 0.0936, 0.25, 0.3909], ["Ti", "2e", 0.1195, 0.25, 0.8402], ["Ti", "2e", 0.6827, 0.25, 0.3784], ["N", "2e", 0.1181, 0.25, 0.6194], ["S", "2e", 0.1322, 0.25, 0.1287], ["S", "2e", 0.6249, 0.25, 0.6257], ["S", "2e", 0.6303, 0.25, 0.1311]], "relaxed_in": "r²SCAN", "before_relaxation": {"source": "a calculated one from the Alexandria database", "space_group": "P2_1/m", "cell": {"a": 6.807, "b": 3.286, "c": 9.431, "beta": 90.44}, "sites": [["Ti", "2e", 0.0951, 0.25, 0.3901], ["Ti", "2e", 0.1174, 0.25, 0.842], ["Ti", "2e", 0.6833, 0.25, 0.3785], ["N", "2e", 0.1167, 0.25, 0.619], ["S", "2e", 0.137, 0.25, 0.1275], ["S", "2e", 0.6227, 0.25, 0.6277], ["S", "2e", 0.6308, 0.25, 0.1306]]}}, "notes_on_the_results": {"notes": ["Through its 3 N and 3 S, Ti1 shares edges with 10 Ti, and corners with 6 Ti (Ti–N/S–Ti 172 to 177°). Through its 1 N and 5 S, Ti2 shares edges with 8 Ti, and corners with 2 Ti (Ti–N/S–Ti 172 to 176°). Through its 2 N and 4 S, Ti3 shares edges with 10 Ti, and corners with 4 Ti (Ti–N/S–Ti 175 to 177°).", "Weak moments appear on a coarse mesh of k-points, but not on the finest."]}, "run_times": {"relaxation_and_ground_state": ["The learned potential PET-MAD, first guess at the structure, which DFT may not use (14 atoms): 13 s on 4 vCPUs (AMD EPYC).", "r²SCAN single point, 2 runs (14 atoms): 10 s (162 k-points, light settings) and 13 s (48 k-points, spin-polarised) on 4 vCPUs (AMD EPYC).", "r²SCAN single point, 15 runs (spin-polarised): from 7 s (14 atoms, 192 k-points, light settings) to 32 s (28 atoms, 90 k-points, light settings) on 16 vCPUs (AMD EPYC), summing to 4.0 min.", "r²SCAN relaxation (14 atoms, 192 k-points, spin-polarised, 7 steps): 31 s on 16 vCPUs (AMD EPYC).", "r²SCAN single point with band energies (14 atoms, 216 k-points, bands at 306 k-points): 15 s on 16 vCPUs (AMD EPYC).", "Together these used 79 vCPU-minutes."]}}